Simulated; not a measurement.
{"formula": "Cs2Pd(NO2)2Cl2", "space_group": "P-1", "property": "band gap", "method": {"name": "HSE06, without phonons or spin–orbit coupling, but for the values that name the coupling", "program": "dft", "known_error": "We have no test on such crystals, and in our tests on nine compounds of Pd, Pt or Ir without moments, none an oxide, fluoride or chloride, HSE06 missed the measured gap by 0.3 eV on average, either way."}, "notes": ["If this gap lies between the filled and the empty d levels of Pd, excitations within that shell can absorb light far below it.", "HSE06's band edges were sought on its k-mesh, at points where the ground state's bands lie at or near their edges, and where its own levels pointed to a narrower gap. So a place that symmetry doesn't fix is usually taken from those bands, and is only rough.", "Coordinates of k are in the reciprocal axes of the conventional cell."], "values": {"band_gap_eV": 4.01, "gap_type": "indirect", "valence_top_at": "near k = (−0.25, 0.5, 0.25)", "conduction_bottom_at": "Γ", "least_direct_gap_eV": 4.14, "least_direct_gap_at": "Γ", "band_gap_with_spin_orbit_eV": 3.95}, "structure": {"cell": {"a": 6.081, "b": 6.786, "c": 7.86, "alpha": 57.7, "beta": 78.53, "gamma": 83.01}, "sites": [["Cs", "2i", 0.2733, 0.3606, 0.3049], ["Pd", "1a", 0, 0, 0], ["N", "2i", 0.2355, 0.2444, 0.8668], ["Cl", "2i", 0.1676, 0.8455, 0.7991], ["O", "2i", 0.2386, 0.4041, 0.6865], ["O", "2i", 0.3734, 0.2352, 0.966]], "relaxed_in": "r²SCAN", "starting_structure": "a calculated one from the Open Quantum Materials Database"}, "ground_state": {"method": "r²SCAN", "program": "dft", "energy_above_hull_meV_per_atom": 55, "band_gap_eV": 2.75, "magnetic_order": "none"}, "notes_on_the_results": {"notes": ["The gap with spin–orbit coupling is HSE06's, less the 0.06 eV that the coupling takes from the gap in r²SCAN on this structure."]}, "run_times": {"this_property": ["HSE06 single point with band energies (11 atoms, 36 k-points, bands at 7 k-points): 21 s on 16 vCPUs (Intel Xeon).", "r²SCAN+SOC single point with band energies (11 atoms, 36 k-points, with a search for the band edges over many further k-points): 13 s on 16 vCPUs (Intel Xeon).", "Together these used 9.1 vCPU-minutes.", "Of these, the runs added for a study of the band edges with spin–orbit coupling (methods run: r²SCAN+SOC) used 3.5 vCPU-minutes.", "A calculation may also rest on runs that weren't added for it."]}}